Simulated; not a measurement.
{"formula": "Fe3Ir2", "space_group": "C2/m", "property": "plasma frequency and Fermi velocity", "method": {"name": "r²SCAN", "program": "The DFT code and BoltzTraP2 26.3.1", "known_error": "In our tests on 28 metals, its plasma frequencies missed the measured ones by 13% in the median and were mostly too high, most of all in the magnets Fe and FeSn, at 1.7 and 2.6 times the measured."}, "notes": ["BoltzTraP2 interpolated the bands from 1183 irreducible k-points. The sums over the Fermi surface are at 300 K, without spin–orbit coupling. The plasma frequency is Drude's, unscreened. All electrons are taken to have one mean free path λ, which isn't calculated. Correlations that make electrons heavier are left out.", "These are the figures of the magnetic order that is given, and can change much with that order.", "The remaining notes are on the crystal's structure and ground state.", "r²SCAN puts the magnetic metals Cr, Fe and Co too low in energy beside many of their compounds, so one that has been made can seem unstable, most of all where that element is among its competing phases.", "r²SCAN can give a metal moments that are too large, or that the real one lacks, and can choose the wrong order."], "values": {"plasma_frequency_eV": 3.21, "rms_fermi_velocity_1e5_m_per_s": 2.95, "resistivity_times_mean_free_path_1e-16_ohm_m2": 15.2, "lowest_plasma_frequency_eV": 2.77, "highest_plasma_frequency_eV": 3.43, "resistivity_times_mean_free_path_along_best_axis_1e-16_ohm_m2": 13.0, "resistivity_times_mean_free_path_along_worst_axis_1e-16_ohm_m2": 20.6}, "structure": {"cell": {"a": 8.169, "b": 3.747, "c": 5.831, "beta": 133.19}, "sites": [["Fe", "2a", 0, 0, 0], ["Fe", "4i", 0.1964, 0, 0.599], ["Ir", "4i", 0.4088, 0, 0.205]], "relaxed_in": "r²SCAN", "starting_structure": "a calculated one from the Alexandria database"}, "ground_state": {"method": "r²SCAN", "program": "dft", "energy_above_hull_meV_per_atom": 99, "magnetic_order": "antiferromagnetic"}, "notes_on_the_results": {"notes": ["The plasma frequency is 3.43 eV along b, 3.38 at 5° from the normal to the ab plane and 2.77 at 5° from a, with a root mean square of 3.21. On their own k-mesh, these sums have 0.59 states per eV and atom at the Fermi level.", "The resistivity times λ is 13.0 × 10⁻¹⁶ Ω m² along b, 13.9 at 12° from the normal to the ab plane and 20.6 at 12° from a, with a harmonic mean of 15.2."]}, "run_times": {"this_property": ["r²SCAN single point with band energies, 7 runs (10 atoms, 648 k-points, spin-polarised): from 21 s (bands at 181 k-points) to 32 s (bands at 394 k-points) on 16 vCPUs (AMD EPYC), summing to 3.2 min.", "BoltzTraP2, band interpolation and Boltzmann transport, 3 runs (10 atoms, 16 bands): from 5 s (181 irreducible k-points) to 12 s (1,183 irreducible k-points) on 4 vCPUs (AMD EPYC), summing to 22 s.", "Together these used 53 vCPU-minutes."]}}